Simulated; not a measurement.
{"formula": "YNi2Sn2", "space_group": "I4/mmm", "property": "optical response and colour of a metal", "method": {"name": "r²SCAN", "program": "dft", "known_error": "In our tests on 21 metals, its reflectance near 633 nm missed the measured one by 4 percentage points in the median, but by 19 to 28 in copper, TiN and AuAl₂, and in an earlier test by 38 in VN."}, "notes": ["The spectrum is that of independent particles, without local fields or spin–orbit coupling. The free electrons' damping isn't calculated, but taken as 0.1 eV. The transitions between bands are smeared by 0.1 eV, and their lifetimes, which would smooth peaks and dips, are left out.", "A reflectance is a flat surface's at normal incidence, and the colour is that of its mirror reflection in daylight. They and ε are means over polarisations. The film is free-standing and has that mean ε, and the sunlight is AM1.5G. The sphere is far smaller than the wavelength, and a value for a range is a mean over photon energy. The dip is the lowest clear local minimum from 390 to 750 nm, and its place is only rough.", "The lowest plasmon is taken as the first energy at which ε₁ rises through zero with an ε₂ under 2, or under 5 if that zero is sharp. The strongest peak of energy loss can lie far higher. Over 8 eV ε₁ often grazes zero, so the plasmon can be many eV wide, and another zero could have counted. Its energy hasn't been tested against measurement."], "structure": {"cell": {"a": 4.339, "c": 10.383}, "sites": [["Y", "2a", 0, 0, 0], ["Ni", "4d", 0, 0.5, 0.25], ["Sn", "4e", 0, 0, 0.3648]], "relaxed_in": "r²SCAN", "starting_structure": "a calculated one from the Open Quantum Materials Database"}, "values": {"unscreened_plasma_energy_of_free_electrons_eV": 4.93, "least_unscreened_plasma_energy_over_polarisations_eV": 4.59, "polarisation_of_plasmon_and_onset": "along c", "lowest_plasmon_eV": 14.38, "interband_onset_eV": null, "reflectance_percent": {"450 nm": 39, "550 nm": 41, "633 nm": 35, "650 nm": 35}, "permittivity_at_633_nm": {"ε1": 3.7, "ε2": 9.1}, "dip_in_reflectance": {"wavelength_nm": 650, "reflectance_percent": 35}, "interband_ε2": {"0.5 eV": 42, "0.75 eV": 26, "1 eV": 13, "1.25 eV": 13, "1.5 eV": 10, "2 eV": 9.2, "3 eV": 12, "5 eV": 11}, "colour_CIELAB": {"L*": 69, "a*": -5, "b*": 0, "C*": 5}, "sunlight_absorbed_by_an_opaque_piece_percent": 46, "daylight_through_a_10_nm_film_percent": 36, "width_of_hyperbolic_range_eV": 0.0, "absorption_of_a_small_sphere_in_water_um2_per_um3": {"400 to 700 nm": 17, "700 to 1350 nm": 11}, "mean_interband_ε2_from_800_to_2500_nm": 19}, "ground_state": {"method": "r²SCAN", "program": "dft", "energy_above_hull_meV_per_atom": 77, "magnetic_order": "none"}, "notes_on_the_results": {"notes": ["The free electrons' plasma energy is 4.93 eV (4.6 across c and 5.5 along c). The plasmon is given for light polarised along c, where the crystal conducts best. That polarisation's ε₁ first rises through zero at 1.73 eV, but with an ε₂ of 5.1 that is too damped to count as a plasmon. The lowest zero that is sharp, or has little loss, is the plasmon at 14.38 eV.", "Up to 8 eV, the mean ε₂ of the transitions between bands has a local peak of 12 at 2.4 eV. For light polarised along c, the ε₂ of the transitions between bands is already over 1 at 0.3 eV, the lowest energy that is looked at, so no onset is given. A clear window, in which it stays under 1 just above the plasmon, is looked for only where the plasmon lies under 5 eV.", "At 633 nm, depending on the polarisation, it reflects 37% across c and 31% along c, a contrast of 6 points.", "Between 0.5 and 5 eV, a small sphere of it in water absorbs with its most prominent peak at 1.62 eV, where its cross-section for each volume is 22 μm² per μm³ and ε is −3.2 + 4.6i for the polarisation that absorbs most. By 5 eV that cross-section has risen further, to 45. The sphere's plasmon needs ε₁ near −3.5 and a small ε₂.", "From 3.44 eV to 3.61 eV, ε₁ is negative for one polarisation and positive for another, and that is the widest of several such stretches. But to count as hyperbolic it has to be larger in size than ε₂ in both, and no such range is 0.05 eV wide. Within that stretch it comes nearest at 3.52 eV, where ε is 1.6 + 11i across c and −0.31 + 11i along c.", "The remaining notes are on the crystal's structure and ground state.", "Another structure of this formula, one built by analogy in space group P4/nmm, lies 63 meV per atom below the crystal."]}, "run_times": {"this_property": ["r²SCAN single point with independent-particle optics (5 atoms, 600 k-points, 83 bands, k·p interpolation between the k-points): 62 s on 4 vCPUs (Intel Xeon)."]}}